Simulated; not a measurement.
{"formula": "PbNi(SeO4)2", "space_group": "R-3", "property": "band gap", "method": {"name": "HSE06, without phonons or spin–orbit coupling, but for the values that name the coupling", "program": "dft", "known_error": "In our tests on 44 magnetic insulators of 3d metals, HSE06 missed the measured gap, mostly an edge of absorption, by 0.7 eV on average, and was usually too wide."}, "notes": ["The least direct gap is taken within one spin.", "Excitations within a partly filled d shell can absorb light far below this gap.", "That is with the moments along c, and is only an estimate, since a magnet's band edges may be other states in the two methods.", "Coordinates of k are in the reciprocal axes of the conventional cell.", "The remaining notes are on the crystal's structure and ground state.", "r²SCAN+U can choose the wrong magnetic order, or give one to a crystal that really has none."], "caution": "The crystal's structure or ground state is in some doubt; see the notes after the results.", "values": {"band_gap_eV": 4.94, "gap_type": "indirect", "valence_top_at": "zone-boundary point k = (0, 0.5, 1)", "conduction_bottom_at": "zone-boundary point k = (0, 0, 1.5)", "least_direct_gap_eV": 5.11, "least_direct_gap_at": "zone-boundary point k = (0, 0, 1.5)", "band_gap_with_spin_orbit_eV": 4.64, "sizes_of_the_largest_moments_within_atomic_spheres_μB": {"Ni": 1.74}}, "structure": {"cell": {"a": 4.939, "c": 21.815}, "sites": [["Pb", "3a", 0, 0, 0], ["Ni", "3b", 0, 0, 0.5], ["Se", "6c", 0, 0, 0.2437], ["O", "6c", 0, 0, 0.3196], ["O", "18f", 0.0095, 0.3482, 0.8897]], "relaxed_in": "r²SCAN+U (U = 2.4 eV on Ni)", "starting_structure": "a calculated one from the Alexandria database"}, "ground_state": {"method": "r²SCAN+U", "program": "dft", "energy_above_hull_meV_per_atom": 37, "band_gap_eV": 3.85, "band_gap_with_spin_orbit_eV": 3.55, "magnetic_order": "ferromagnetic", "kind_of_order_is_decided_in_this_method": false}, "notes_on_the_results": {"notes": ["Both edges belong to the majority spin.", "The gap with spin–orbit coupling is HSE06's, less the 0.30 eV that the coupling takes from the gap in r²SCAN+U on this structure.", "The remaining notes are on the crystal's structure and ground state.", "The magnetic order is undecided, since the lowest states are too close to rank with confidence."]}, "run_times": {"this_property": ["HSE06 single point (12 atoms, 32 k-points, spin-polarised): 21 s on 16 vCPUs (Intel Xeon)."]}}